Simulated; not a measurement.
{"material": "amorphous In₇₈Ga₂₂ oxide", "nominal_atomic_percent": {"Ga": 8.8, "In": 31.2, "O": 60.0}, "how_its_cells_were_made": "The learned potential PET-MAD-S 1.6 cooled 6 melts of about 100 atoms (starting temperature 3300 to 4200 K) at 72 to 680 K/ps, with its pressure corrected to DFT's, to 45% of their starting temperature, and then to 300 K in a few ps. VASP, in r²SCAN+rVV10 without spin, then relaxed each glass's atoms and volume at 0 K. Springs kept the hot anions from pairing. So fast a quench leaves more disorder than a real glass has, and the composition may really crystallise or unmix.", "cell": "Number 2 of 6. One cell's values scatter about the glass's.", "atoms_in_the_cell": {"Ga": 9, "In": 31, "O": 60}, "structure": {"method": "A learned potential's quench, last relaxed in r²SCAN+rVV10 by our DFT code.", "cubic_cell_side_angstrom": 10.869, "positions_angstrom": {"Ga": [[9.9, 0.17, 8.71], [6.82, 7.66, 1.52], [9.85, 1.91, 4.61], [3.93, 10.34, 3.66], [0.37, 2.34, 6.9], [3.6, 8.16, 1.32], [3.31, 2.51, 1.88], [4.33, 9.78, 6.52], [6.54, 8.36, 4.39]], "In": [[5.21, 4.65, 5.48], [4.49, 10.55, 10.67], [2.3, 5.29, 2.8], [7.95, 3.55, 7.4], [10.81, 5.31, 5.45], [1.77, 5.75, 10.82], [9.56, 8.86, 6.52], [10.65, 8.56, 0.08], [3.26, 7.27, 5.15], [7.33, 1.49, 10.64], [8.14, 5.37, 0.09], [6.49, 1.92, 3.41], [4.9, 1.9, 7.55], [10.67, 3.28, 2.07], [2.18, 9.06, 8.9], [5.2, 6.84, 9.69], [7.23, 6.63, 6.92], [2.54, 2.16, 4.82], [7.52, 9.11, 9.12], [1.07, 0.26, 1.74], [4.48, 3.71, 10.15], [10.23, 3.13, 9.94], [1.43, 10.05, 5.78], [5.46, 4.98, 2.16], [2.39, 4.91, 7.71], [10.31, 6.23, 8.72], [2.12, 1.46, 9.73], [8.23, 5.34, 4.01], [0.45, 7.94, 3.42], [7.19, 0.23, 6.06], [8.77, 10.53, 2.68]], "O": [[9.5, 2.41, 6.45], [9.78, 6.71, 4.12], [4.18, 2.86, 5.77], [7.35, 8.87, 2.78], [0.69, 1.23, 5.4], [10.41, 1.23, 2.83], [5.93, 2.42, 9.4], [1.35, 3.72, 6.21], [5.06, 7.1, 1.67], [7.55, 1.07, 1.76], [3.32, 10.85, 8.86], [1.99, 3.23, 3.11], [3.26, 0.18, 5.56], [3.79, 5.84, 6.51], [10.49, 9.38, 2.03], [7.47, 5.95, 2.08], [6.71, 2.19, 6.49], [8.86, 1.7, 9.28], [8.87, 4.61, 9.01], [4.79, 8.77, 4.91], [3.31, 4.35, 1.01], [3.66, 1.63, 0.26], [2.76, 0.87, 2.93], [1.1, 7.48, 9.67], [2.34, 9.02, 3.98], [8.99, 3.52, 0.75], [0.73, 6.28, 7.11], [3.88, 8.45, 10.31], [2.05, 7.26, 1.63], [6.24, 4.84, 7.36], [0.37, 9.84, 7.72], [9.92, 3.73, 4.0], [9.34, 9.89, 10.08], [7.09, 7.57, 10.6], [1.4, 10.16, 10.79], [0.79, 2.09, 0.47], [0.84, 4.52, 9.32], [3.49, 5.62, 9.47], [8.84, 7.59, 7.96], [3.24, 2.94, 8.54], [5.6, 0.24, 4.18], [5.56, 10.73, 7.36], [5.99, 5.05, 10.8], [1.52, 6.36, 4.4], [6.59, 6.57, 4.88], [0.6, 5.11, 1.57], [6.66, 3.95, 3.97], [0.42, 1.59, 8.54], [6.47, 10.47, 10.31], [8.54, 10.43, 7.59], [6.02, 7.9, 8.09], [8.32, 0.87, 4.38], [9.75, 6.68, 10.73], [4.19, 9.8, 1.83], [7.61, 9.04, 5.66], [2.88, 8.69, 6.9], [5.09, 2.87, 2.18], [4.15, 5.53, 3.76], [10.58, 9.36, 4.86], [8.76, 5.2, 6.17]]}}, "density": {"method": "The volume that VASP's r²SCAN+rVV10 gave after the learned potential's quench.", "known_error": "It was 4% from the measured density (root mean square) in 45 oxide glasses and dense films.", "g_per_cm3": 6.66}, "thermal_conductivity": {"method": "Calculated by the harmonic theory of Allen and Feldman, in r²SCAN+rVV10 without spin, by our plane-wave PAW DFT code. That relaxed the cell's atoms again at its volume, to 0.003 eV/Å, and found its force constants by perturbation theory, at 500 eV and Γ. They were interpolated to 4×4×4 wavevectors, with the long-ranged forces of the Born charges. A mode's diffusivity sums its couplings to the others by the heat flux, and we gave that sum's delta function a Gaussian's standard deviation of 1 meV, which is four spacings of the lower half of the modes. The modes have Bose–Einstein statistics, and the structure is frozen at every temperature. Anharmonicity, the long free paths of sound waves, any electrons' heat and a film's interfaces are left out.", "known_error": "It usually reads low, and it failed its check on films. For about 55 bulk oxide glasses at room temperature, it gave a median 0.8 of the measured value, and 0.65 to 1.1 for eight in ten. About a quarter of those were measured as diffusivities, which we multiplied by our own heat capacities. For 19 oxide and nitride films the median was 0.8 too, but that range was 0.5 to 1.6, and it predicted the changes between one laboratory's films no better than assuming none. In–Zn and In–Ga–Zn oxides read 0.45 to 0.75, and no oxide of Hf or Zr could be checked. Other temperatures are nearly unchecked, and the cold values can be much lower still, as Si₃N₄'s was at 100 K.", "at_300_k_w_per_m_k": 0.8, "along_x_y_and_z_at_300_k_w_per_m_k": [0.808, 0.827, 0.765], "by_temperature_w_per_m_k": {"100 K": 0.454, "150 K": 0.594, "200 K": 0.69, "250 K": 0.755, "300 K": 0.8, "400 K": 0.854, "500 K": 0.883, "600 K": 0.9}}, "dielectric_response": {"method": "Perturbation theory in r²SCAN+rVV10 by our DFT code, on a shifted 2×2×2 mesh, with the ions' part from the harmonic modes at Γ. One soft mode can dominate that part in a cell.", "known_error": "These weren't themselves checked against measurements. In 356 oxide cells both constants were a median 2% above those of a method in VASP, whose static constant erred by about 25% against measured oxides. That one was 1.6 to 1.8 times too high for five of nine films with much La or Zr, and only 0.4 to 0.6 of the four highest measured constants, those of Nb₂O₅, SrTa₂O₆, LaLuO₃ and a bismuth borate.", "electronic_dielectric_constant": 4.37, "static_dielectric_constant": 15.3, "mean_born_charges_e": {"Ga": 2.95, "In": 3.27, "O": -2.13}}, "notes_on_the_results": {"remarks": ["2 of the 6 melts showed Bragg peaks at first, and ended amorphous only when cooled again, faster."]}, "run_times": ["r²SCAN+rVV10 relaxation, perturbation theory with a field and Allen–Feldman sums in our DFT code (100 atoms): 784 s on 16 vCPUs (AMD EPYC)."]}